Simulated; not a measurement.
{"formula": "Ru2B3", "space_group": "P6_3/mmc", "property": "Seebeck coefficient against doping and temperature", "of": {"carriers": "electrons"}, "method": {"name": "Boltzmann equation at a constant relaxation time, on r²SCAN's bands with spin–orbit coupling", "program": "The DFT code and BoltzTraP2 26.3.1", "known_error": "In our tests on six undoped semimetals at 300 K, it had the wrong sign in four, and missed the measured coefficients by 9 to 177 μV/K. In later tests with the DFT code on ScAs and WSi₂, whose bands overlap by over 1 eV, it had the right signs, and missed their small coefficients by up to 7 μV/K. Our only test on a doped crystal whose bands overlap by over 0.1 eV in r²SCAN was Cu₃SbSe₄, which is really a semiconductor, and there it missed measured coefficients by up to 340 μV/K. Our checks add no k-points between the lines that a note describes, so a value can occasionally be off by several times what they show, above all where many bands cross near an edge, as in a supercell."}, "notes": ["Each mass is that of one parabolic band with as many electrons and the same conductivity or Seebeck coefficient. Those are of the electrons alone, and count the undoped crystal's own among them. The Seebeck mass is null where no such band was found.", "The values without an axis are for grains of all orientations side by side.", "While one sign of carrier conducts, the coefficient depends on how the relaxation time changes with energy, and not on its length. The second set of values has scattering in proportion to the density of states, which in doped crystals missed measurements by more, nearly always falling short, and sometimes had the wrong sign. Among undoped semimetals it had the measured sign in CoSi, NbP, NbAs, TaAs and ScAs, but on r²SCAN's bands not in Fe₂VAl.", "Doping only moves the Fermi level in the static crystal's bands, which is crude at 10²¹ per cm³. Phonon drag and polarons are left out, and whether the crystal can be so doped or so heated isn't calculated."], "caution": "Some of these results are doubtful; see the notes after them.", "values": {"net_doping_per_cm3": [1e+18, 1e+19, 1e+20, 1e+21], "seebeck_coefficient_microvolt_per_K": {"300 K": [2, 2, 2, 1], "600 K": [4, 4, 4, 3], "900 K": [6, 6, 6, 5]}, "seebeck_coefficient_with_scattering_by_density_of_states_microvolt_per_K": {"300 K": [1, 2, 2, 6], "600 K": [2, 2, 2, 2], "900 K": [1, 1, 1, 0]}, "seebeck_coefficient_by_axis_microvolt_per_K": {"a": {"300 K": [1, 1, 1, 0], "600 K": [2, 2, 2, 1], "900 K": [3, 3, 3, 2]}, "c": {"300 K": [5, 5, 5, 5], "600 K": [10, 10, 10, 9], "900 K": [15, 15, 14, 14]}}, "conductivity_over_relaxation_time_1e18_per_ohm_m_s": {"300 K": [490, 490, 490, 480], "600 K": [490, 490, 490, 480], "900 K": [490, 490, 490, 490]}, "conductivity_over_relaxation_time_by_axis_1e18_per_ohm_m_s": {"a": {"300 K": [550, 550, 550, 550], "600 K": [550, 550, 550, 550], "900 K": [550, 550, 550, 550]}, "c": {"300 K": [370, 370, 370, 360], "600 K": [370, 370, 370, 360], "900 K": [370, 370, 370, 360]}}, "undoped_seebeck_coefficient_microvolt_per_K": {"300 K": 2, "600 K": 4, "900 K": 6}, "undoped_seebeck_coefficient_with_scattering_by_density_of_states_microvolt_per_K": {"300 K": 1, "600 K": 2, "900 K": 1}, "undoped_seebeck_coefficient_by_axis_microvolt_per_K": {"a": {"300 K": 1, "600 K": 2, "900 K": 3}, "c": {"300 K": 5, "600 K": 10, "900 K": 15}}, "undoped_conductivity_over_relaxation_time_1e18_per_ohm_m_s": {"300 K": 490, "600 K": 490, "900 K": 490}, "undoped_conductivity_over_relaxation_time_by_axis_1e18_per_ohm_m_s": {"a": {"300 K": 550, "600 K": 550, "900 K": 550}, "c": {"300 K": 370, "600 K": 370, "900 K": 370}}, "undoped_carriers_of_each_sign_per_cm3": {"300 K": 1.1e+22, "600 K": 1.2e+22, "900 K": 1.2e+22}, "fermi_level_above_the_conduction_band_bottom_eV": {"300 K": [1.78, 1.78, 1.79, 1.83], "600 K": [1.78, 1.78, 1.79, 1.83], "900 K": [1.78, 1.78, 1.79, 1.83]}, "conductivity_mass_in_electron_masses": {"300 K": [1.8, 1.8, 1.8, 1.8], "600 K": [1.8, 1.8, 1.8, 1.8], "900 K": [1.8, 1.8, 1.8, 1.8]}, "seebeck_mass_in_electron_masses": {"300 K": [null, null, null, null], "600 K": [0.56, 0.56, 0.57, 0.61], "900 K": [0.56, 0.56, 0.56, 0.58]}, "overlap_of_these_bands_eV": 2.61}, "structure": {"cell": {"a": 2.91, "c": 12.758}, "sites": [["Ru", "4f", "1/3", "2/3", 0.6399], ["B", "2c", "1/3", "2/3", 0.25], ["B", "4f", "1/3", "2/3", 0.0309]], "relaxed_in": "r²SCAN", "starting_structure": "a measured one from the Crystallography Open Database"}, "ground_state": {"method": "r²SCAN", "program": "dft", "energy_above_hull_meV_per_atom": 0, "magnetic_order": "none"}, "notes_on_the_results": {"notes": ["The undoped crystal's own electrons and holes change the coefficient by 10 μV/K or more up to 10²¹ per cm³ at 300 K, up to 10²¹ at 600 K and up to 10²¹ at 900 K, and the second set's often at heavier doping and lower temperature too. Those values, of which some even have their sign reversed, hang on the overlap, and on giving electrons and holes the same relaxation time. r²SCAN can close a real gap.", "The bands have an overlap of 2.61 eV, against an overlap of 2.62 eV without spin–orbit coupling. A narrow gap or an overlap can change much with the method, and these results with it.", "The sums count the calculated bands' states within 1.2 eV of the band edges, with BoltzTraP2's limit on the Fermi function's argument (fd._FD_XMAX) set to 60. For the second set, our script finds the mean squared velocity at each energy in bins of 0.005 meV, on up to eight randomly shifted k-meshes.", "BoltzTraP2 interpolated the bands from 2,515 k-points that symmetry leaves distinct, and misses further points in and around the overlap by about 4 meV. The crystal's lattice planes lie up to 12.8 Å apart, so each k-point near a band edge was put on a line of 12 across the zone, at right angles to those planes. As a check, the sums were repeated with lines of half as many, and with a Fourier series that is smoother from one line to the next, and on a coarser mesh of the interpolated bands, each time with other random shifts. That changes the given tables of Seebeck coefficients and conductivities by 4% or less, with a coefficient's size taken as at least 86 μV/K and at most 500.", "If the real crystal has a gap, even HSE06 may leave it too narrow or closed, since the structure was relaxed without one, which can move the bonds that set it.", "The undoped values hang on the overlap, and the coefficient above all on the assumption that electrons and holes have the same relaxation time.", "No doping that was calculated gives the coefficient the carriers' own sign, so they have no power factor."]}, "run_times": {"this_property": ["r²SCAN+SOC single point with band energies, 4 runs (10 atoms, 784 k-points): from 10 s (bands at 42 k-points) to 24 s (bands at 270 k-points) on 16 vCPUs (AMD EPYC), summing to 76 s.", "r²SCAN+SOC single point with band energies, 7 runs (10 atoms, 784 k-points): from 88 s (bands at 250 k-points) to 4.6 min (bands at 249 k-points) on 4 vCPUs (Intel Xeon), summing to 18 min.", "BoltzTraP2, band interpolation and Boltzmann transport, 2 runs (10 atoms, 15 bands, 2,515 irreducible k-points): 3.9 to 4.1 min each on 16 vCPUs (AMD EPYC).", "BoltzTraP2, band interpolation and Boltzmann transport, 2 runs (10 atoms, 15 bands): 2.2 min (2,515 irreducible k-points) and 3.1 min (2,089 irreducible k-points) on 4 vCPUs (AMD EPYC).", "Together these used 4.0 vCPU-hours."]}}